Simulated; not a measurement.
{"film": "amorphous In–Ga–Zn oxide (In:Ga:Zn = 3:2:1)", "defect": "two H in an oxygen vacancy", "method": "Plane-wave PAW DFT in VASP 6.6.1, with the potentials In_d, Ga_d_GW, Zn, O and H, at 450 eV, in a periodic amorphous cell of about 72 metal atoms, made self-consistent at the one k-point (¼, ¼, ¼). Each run begins with a rough one in PBEsol, which in a charged cell gives a BRMIX warning, as it starts from neutral atoms. Every run is a single point at a structure that r²SCAN relaxed in our DFT code, in a cell that a learned potential had quenched. A defect's structure is a minimum from a search about one site. It needn't be the lowest there, nor its charge the stable one. The cell has one defect for about 100 O, and a uniform background cancels any charge. Its O are matched to the perfect film's by the least movement, which also names any vacant site, and a distance from the defect is from the nearest of that site and its H. r²SCAN and LAK are meta-GGAs, and HSE06 is a screened hybrid. A shift is a core electron's binding energy, as XPS sees it, less its element's mean in the perfect cell. An initial-state shift has no hole, and is that of the depth of r²SCAN's 1s level, for the metals too. A shift with the hole comes from the cost in total energy of taking an electron from one atom's O 1s, In 3d, Ga 2p or Zn 2p shell and out of the cell, while the valence electrons relax, without spin, and the atoms and the other core electrons are held. That cost less the 1s level's depth is set against its mean over eight O, or two atoms of that metal, drawn at random from the perfect cell, and the difference is added to the initial-state shift. A defect's cell is aligned with the perfect one on the levels of the half of the atoms that lie furthest from the defect. The atoms described are any hydroxyl's O, the nearest metal to any H on metal and, where electrons are trapped, the nearby metal or pair of metals whose spheres gain most s electrons in r²SCAN. Beside an H, those must also match the metals that hold the electrons in our DFT code. If that leaves no O or no metal, the most changed one is added, which is that within 4 Å whose 1s level the defect moves most, up or down. In, Ga and Zn count as bonded to O within 2.65, 2.35 and 2.5 Å, and to H within 2.45, 2.2 and 2.25, and H to O within 1.3.", "film's_making": "The film is modelled by 8 cubic, periodic and stoichiometric cells of 174 atoms, with no surface and no hydrogen of their own. A learned potential cooled each from a melt, at 10 K/ps from 1,900 to 700 K, at no pressure. r²SCAN relaxed the cells to zero pressure, though a cube keeps a shear stress of about 1 GPa, and aged them: it put a vacancy (neutral, and +2) or a proton at each O, or a hydride beside each metal atom, relaxed, undid that and relaxed again, and kept any form that was over 0.04 eV lower with no O–O or metal–metal bond. A wider search can still find lower ones. A sputtered or ALD film isn't made so, and its structure may differ.", "known_errors": "An initial-state shift can have the wrong sign beside a defect: in our first 450 or so defects, r²SCAN's hole added 0.4 to 1.0 eV at a hydroxyl, and took 0.3 to 1.0 eV from a metal with trapped electrons, 0.2 ± 0.1 from a hydride's metal and 0.1 ± 0.2 from an O beside a vacancy. Beside a charged defect that was alone, with no free carriers, the shifts would be roughly 0.2 eV higher for each positive charge and lower for each negative one, which can be 100% of them, and that isn't added. The few drawn atoms leave the zero of the shifts with a hole unsure by about 0.04 eV, or 8% of a shift of 0.5 eV. In five defects' cells, a cutoff of 600 eV or four k-points moved r²SCAN's shifts by at most 0.01 eV, or 2% of their mean size. Between gases, such shifts were within about 5% of those of PySCF with all electrons, though each metal had only two or three gases. No larger cell was tried, and no second code has repeated a film.", "lab_check": "Against hydroxyls' measured O 1s shifts in eight crystalline hydroxides and oxyhydroxides, r²SCAN's were 14% (0.16 eV) off on average, mostly too small, which passes our bar of 25%. LAK's and HSE06's were 12% off. In amorphous InGaZnO₄, ZnGa₂O₄ and ZnAl₂O₄, seven separations of O 1s from a metal's line, less the same in that metal's own oxide, were 92% (0.23 eV) off in r²SCAN, which misses that bar, though the sources themselves scatter by 0.1 to 0.3 eV. The shifts of metal–metal bonds in GaSe and InSe had the right sign and were 33% too small, but are too few for a test. No shift at a vacancy or a hydride was checked.", "series": "XPS shifts: pairs of H in oxygen vacancies in amorphous In–Ga–Zn oxide (In:Ga:Zn = 3:2:1)", "cell": {"name": "cell 5, site 73", "atoms_with_no_defect": "In36 Ga24 Zn12 O102", "side_Å": 12.98, "film's_density_g/cm³": 6.15}, "charge": "+2", "hydrogen_is": "one H on metal and a hydroxyl", "metals_about_the_vacant_site_in_the_perfect_film": "In2Ga", "atoms_within_4_Å_of_the_defect_or_described_below,_by_their_numbers_in_this_cell,_xyz_in_Å": "the vacant site: 0.05 -0.25 -0.10; H 173: 0.00 0.00 0.00; H 174: -0.63 -3.31 1.34; O 145: -0.38 -2.69 2.04; In 27: 0.30 1.20 -1.42; In 1: -0.66 0.06 1.82; O 166: 0.38 -5.32 0.82; Ga 53: 1.45 -2.25 1.72; O 104: -2.49 -4.29 0.24; O 96: -2.39 -0.41 0.72; O 117: 1.92 1.92 -0.08; In 35: -1.69 -3.43 3.84; Ga 37: -1.32 -5.74 0.23; Ga 42: 1.57 -1.82 -1.80; O 92: 1.69 -2.49 -0.13; O 76: 1.97 -0.06 -2.11; Zn 62: -2.82 -2.22 -0.11; O 163: 1.30 -0.57 2.48; O 168: -1.62 2.18 -1.47; O 88: -0.71 0.36 -3.10; O 124: 0.17 2.02 2.48; O 147: -0.31 -4.96 4.11; In 32: 0.97 -5.81 2.70; O 141: 0.08 -2.44 -2.62; Ga 40: -1.39 -1.35 -2.98; In 4: -3.06 1.56 -0.19; In 2: 2.20 1.65 2.09; O 100: -3.13 -1.98 3.39; O 132: 2.85 -3.35 2.08; O 116: -3.44 -4.62 3.48; O 159: -2.77 -1.94 -1.98; In 12: 3.64 0.75 -0.87; Zn 65: 1.32 -5.64 -1.03; O 136: 0.83 3.07 -2.34; O 110: -2.01 0.68 3.36; O 155: -0.78 -6.05 -1.57", "atoms": [{"line": "O 1s of atom 145", "is": "a hydroxyl's O", "neighbours_(and_how_many_O_each_metal_has)": "Ga at 1.91 Å (4 O), In at 2.34 Å (6 O); H at 0.972 Å", "from_the_defect_Å": 0.97, "in_the_perfect_film": "Ga at 1.86 Å (4 O), In at 2.11 Å (5 O), In at 2.20 Å (6 O)", "moved_from_there_Å": 0.37, "initial-state_shift_in_r²SCAN_eV": 1.28, "of_which_the_change_from_the_perfect_film_eV": 1.32, "shift_with_the_hole_eV": {"r²SCAN": 1.99, "LAK": 2.15, "HSE06": 2.03}}, {"line": "In 3d of atom 27", "is": "the nearest metal to an H on metal", "neighbours": "O at 2.13, 2.15, 2.16, 2.20 and 2.22 Å; H at 1.88 Å; nearest metal Ga at 3.08 Å", "from_the_defect_Å": 1.88, "in_the_perfect_film": "O at 2.08, 2.12, 2.13, 2.18, 2.20 and 2.31 Å; nearest metal Ga at 2.87 Å", "moved_from_there_Å": 0.14, "initial-state_shift_in_r²SCAN_eV": -0.01, "of_which_the_change_from_the_perfect_film_eV": 0.27, "shift_with_the_hole_eV": {"r²SCAN": -0.13, "LAK": -0.14, "HSE06": -0.14}}], "other_atoms_within_4_Å": {"columns": "the atom (and its neighbours), its distance from the defect in Å, its initial-state shift in r²SCAN, and the change in that from the perfect film, in eV", "rows": ["In 1 (4 O and 1 H, was 6 O) 1.94 0.71 0.62", "O 166 (InGaZn) 2.31 0.26 0.24", "Ga 53 (4 O) 2.37 0.36 0.34", "O 104 (Ga2Zn) 2.37 0.33 0.03", "O 96 (In3Zn) 2.53 -0.04 0.21", "O 117 (In3Ga) 2.72 -0.16 0.08", "In 35 (6 O, was 5 O) 2.72 0.14 0.15", "Ga 37 (4 O) 2.76 0.03 0.07", "Ga 42 (4 O) 2.77 0.12 0.17", "O 92 (InGa2) 2.78 0.42 -0.11", "O 76 (In3Ga) 2.79 0.25 0.12", "Zn 62 (4 O) 2.84 0.14 -0.01", "O 163 (In3Ga) 2.86 0.52 0.49", "O 168 (In2Ga) 3.09 -0.08 0.07", "O 88 (In2Ga) 3.16 -0.28 -0.12", "O 124 (In4) 3.20 0.10 0.11", "O 147 (In3) 3.24 0.04 0.16", "In 32 (4 O, was 5 O) 3.27 0.43 0.25", "O 141 (Ga3) 3.34 0.06 -0.27", "Ga 40 (4 O) 3.40 -0.30 -0.21", "In 4 (6 O) 3.44 -0.18 -0.06", "In 2 (6 O) 3.46 -0.40 0.00", "O 100 (In2Zn2, was In3Zn2) 3.49 -0.64 -0.21", "O 132 (In2Ga) 3.56 -0.09 -0.04", "O 116 (In2GaZn) 3.77 -0.18 -0.07", "O 159 (GaZn2) 3.80 -0.20 0.00", "In 12 (6 O) 3.80 0.03 -0.01", "Zn 65 (5 O) 3.85 -0.03 0.11", "O 136 (In2Ga2) 3.95 0.19 -0.11", "O 110 (In2GaZn) 3.97 0.29 -0.03", "O 155 (InGa2Zn) 4.00 0.68 0.22"]}, "initial-state_shifts_in_r²SCAN_of_the_cell's_100_O_other_than_a_hydroxyl's": {"mean_change_from_the_perfect_film_of_the_19_within_4_Å_eV": 0.04, "greatest_eV": {"here": 0.68, "at_the_same_sites_in_the_perfect_film": 0.63}, "number_over_+0.8_eV": {"here": 0, "at_the_same_sites_in_the_perfect_film": 0}}, "rough_addition_to_the_shifts_beside_the_defect_if_it_were_alone,_with_no_background_or_free_carriers,_as_a_point_charge_in_the_film's_calculated_static_permittivity_eV": 0.37, "mean_seconds_for_one_hole_on_16_vCPUs,_with_the_last_two_starting_from_r²SCAN's_orbitals": {"the start in PBEsol": 316, "r²SCAN": 536, "LAK": 598, "HSE06": 3158}, "run_times": ["r²SCAN ground state, with core levels and field gradients, in VASP, 2 runs (174 to 175 atoms): 596 to 776 s each on 16 vCPUs (AMD EPYC, Intel Xeon).", "single points with a core hole in r²SCAN, then LAK, then HSE06, in VASP, 2 runs (175 atoms): 4,434 to 4,785 s each on 16 vCPUs (AMD EPYC).", "LAK ground state, with core levels and field gradients, in VASP (175 atoms): 691 s on 16 vCPUs (Intel Xeon).", "HSE06 ground state, with core levels and field gradients, in VASP (175 atoms): 3,301 s on 16 vCPUs (AMD EPYC)."]}